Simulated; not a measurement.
{"material": "amorphous Si₇₆Ca₂₄ oxynitride with 18% N", "nominal_atomic_percent": {"Ca": 9.18, "N": 11.12, "O": 50.64, "Si": 29.07}, "how_its_cells_were_made": "The learned potential PET-MAD-S 1.6 cooled 6 melts of about 100 atoms (starting temperature 3700 to 4200 K) at 82 to 93 K/ps, with its pressure corrected to DFT's, to 45% of their starting temperature, and then to 300 K in a few ps. VASP, in r²SCAN+rVV10 without spin, then relaxed each glass's atoms and volume at 0 K. Springs kept the hot anions from pairing. So fast a quench leaves more disorder than a real glass has, and the composition may really crystallise or unmix.", "cell": "Number 6 of 6. One cell's values scatter about the glass's.", "atoms_in_the_cell": {"Ca": 9, "N": 10, "O": 50, "Si": 28}, "structure": {"method": "A learned potential's quench, last relaxed in r²SCAN+rVV10 by our DFT code.", "cubic_cell_side_angstrom": 10.817, "positions_angstrom": {"Ca": [[5.87, 1.25, 1.44], [10.03, 9.66, 2.55], [2.22, 8.54, 0.46], [0.28, 7.01, 8.39], [7.34, 10.58, 8.32], [2.73, 0.68, 9.28], [2.14, 8.6, 6.25], [8.84, 7.28, 5.7], [4.35, 0.7, 6.3]], "N": [[7.12, 1.74, 9.72], [3.51, 6.43, 2.79], [10.03, 10.55, 0.26], [7.28, 5.21, 2.65], [7.17, 6.7, 0.16], [3.57, 1.06, 2.61], [10.67, 8.44, 6.61], [1.48, 4.82, 4.33], [3.37, 2.78, 10.5], [9.4, 2.53, 0.56]], "O": [[9.69, 10.48, 8.32], [7.38, 4.1, 0.19], [9.47, 5.58, 0.87], [0.84, 5.69, 2.23], [0.81, 6.84, 10.69], [6.74, 10.73, 3.28], [4.2, 7.93, 4.99], [4.85, 0.98, 8.45], [5.23, 3.19, 2.62], [10.09, 1.22, 2.48], [6.0, 9.96, 5.55], [4.63, 7.7, 0.16], [5.58, 6.59, 8.84], [7.65, 2.51, 2.63], [8.31, 9.86, 6.3], [9.19, 8.4, 9.81], [2.17, 0.64, 7.03], [9.7, 5.69, 7.28], [6.51, 2.06, 7.02], [8.14, 9.08, 3.95], [2.16, 6.63, 7.19], [4.55, 5.5, 6.73], [1.0, 9.29, 9.42], [1.38, 10.0, 2.15], [8.1, 8.82, 1.46], [10.01, 3.76, 3.12], [5.83, 9.81, 1.34], [5.91, 7.97, 3.06], [2.17, 10.64, 4.63], [1.11, 2.29, 5.18], [3.89, 10.05, 10.45], [9.88, 6.33, 4.09], [5.28, 3.63, 8.77], [6.63, 9.09, 9.93], [3.6, 9.16, 2.84], [2.43, 3.97, 6.79], [3.14, 5.08, 9.0], [4.2, 9.27, 7.15], [4.84, 5.1, 0.11], [8.77, 3.32, 6.35], [10.58, 0.25, 5.81], [7.18, 5.14, 7.28], [6.31, 7.49, 6.54], [3.51, 3.05, 4.6], [1.21, 1.67, 0.63], [7.9, 1.14, 5.08], [6.63, 3.49, 4.79], [0.96, 4.22, 0.19], [2.64, 3.7, 2.17], [8.89, 3.73, 8.92]], "Si": [[7.49, 2.53, 5.78], [3.75, 2.63, 3.04], [2.66, 10.51, 2.99], [9.93, 9.88, 6.74], [4.31, 7.77, 3.35], [10.73, 5.12, 3.64], [5.56, 6.45, 10.45], [7.82, 5.39, 1.11], [3.06, 5.36, 7.41], [6.88, 9.21, 2.59], [2.04, 3.08, 0.59], [0.24, 5.6, 0.65], [7.86, 8.23, 10.75], [8.21, 2.97, 10.2], [2.09, 3.57, 5.28], [8.7, 4.5, 7.5], [9.22, 2.62, 2.28], [7.48, 10.37, 4.83], [4.13, 4.1, 9.84], [10.29, 9.72, 9.68], [5.19, 8.63, 6.1], [2.37, 5.32, 2.93], [10.46, 1.19, 0.8], [1.28, 0.77, 5.7], [5.93, 2.17, 8.61], [5.91, 6.1, 7.36], [5.18, 9.23, 10.81], [6.7, 3.8, 3.18]]}}, "density": {"method": "The volume that VASP's r²SCAN+rVV10 gave after the learned potential's quench.", "known_error": "It was 4% from the measured density (root mean square) in 45 oxide glasses and dense films.", "g_per_cm3": 2.74}, "thermal_conductivity": {"method": "Calculated by the harmonic theory of Allen and Feldman, in r²SCAN+rVV10 without spin, by our plane-wave PAW DFT code. That relaxed the cell's atoms again at its volume, to 0.003 eV/Å, and found its force constants by perturbation theory, at 500 eV and Γ. They were interpolated to 4×4×4 wavevectors, with the long-ranged forces of the Born charges. A mode's diffusivity sums its couplings to the others by the heat flux, and we gave that sum's delta function a Gaussian's standard deviation of 1.5 meV, which is four spacings of the lower half of the modes. The modes have Bose–Einstein statistics, and the structure is frozen at every temperature. Anharmonicity, the long free paths of sound waves, any electrons' heat and a film's interfaces are left out.", "known_error": "It usually reads low, and it failed its check on films. For about 55 bulk oxide glasses at room temperature, it gave a median 0.8 of the measured value, and 0.65 to 1.1 for eight in ten. About a quarter of those were measured as diffusivities, which we multiplied by our own heat capacities. For 19 oxide and nitride films the median was 0.8 too, but that range was 0.5 to 1.6, and it predicted the changes between one laboratory's films no better than assuming none. In–Zn and In–Ga–Zn oxides read 0.45 to 0.75, and no oxide of Hf or Zr could be checked. Other temperatures are nearly unchecked, and the cold values can be much lower still, as Si₃N₄'s was at 100 K.", "at_300_k_w_per_m_k": 0.923, "along_x_y_and_z_at_300_k_w_per_m_k": [0.962, 0.914, 0.895], "by_temperature_w_per_m_k": {"100 K": 0.448, "150 K": 0.635, "200 K": 0.763, "250 K": 0.855, "300 K": 0.923, "400 K": 1.02, "500 K": 1.07, "600 K": 1.11}}, "dielectric_response": {"method": "Perturbation theory in r²SCAN+rVV10 by our DFT code, on a shifted 2×2×2 mesh, with the ions' part from the harmonic modes at Γ. One soft mode can dominate that part in a cell.", "known_error": "These weren't themselves checked against measurements. In 356 oxide cells both constants were a median 2% above those of a method in VASP, whose static constant erred by about 25% against measured oxides. That one was 1.6 to 1.8 times too high for five of nine films with much La or Zr, and only 0.4 to 0.6 of the four highest measured constants, those of Nb₂O₅, SrTa₂O₆, LaLuO₃ and a bismuth borate.", "electronic_dielectric_constant": 2.77, "static_dielectric_constant": 7.23, "mean_born_charges_e": {"Ca": 2.36, "N": -2.06, "O": -1.8, "Si": 3.2}}, "run_times": ["r²SCAN+rVV10 relaxation, perturbation theory with a field and Allen–Feldman sums in our DFT code (97 atoms): 376 s on 16 vCPUs (AMD EPYC)."]}